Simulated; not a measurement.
{"formula": "BaAl4S7", "space_group": "Pmn2_1", "property": "point defect", "of": {"defect": "N on S's site", "site": ["S", "4b", 0.2511, 0.1672, 0.0286]}, "method": {"name": "HSE06 supercell at one k-point, with the atoms held where r²SCAN left them after a search in PBEsol, and corrected for its size", "program": "VASP 6.6.1, with our DFT code for the band gap and the permittivities, and pydefect 0.10.1 for the correction", "known_error": "Only two deep acceptors' levels were checked, which were 0.06 and 0.13 eV deeper than measured; it binds localised holes less deeply than our study in r²SCAN, by up to 2 eV in the widest gaps."}, "notes": ["Only the nearest neighbours are listed, so longer bonds may be left out.", "The remaining notes are on the crystal's structure and ground state.", "The gap in r²SCAN is typically 20 to 30% too narrow, by our tests."], "caution": "Some of these results are doubtful; see the notes after them.", "values": {"host_band_gap_eV": 4.15, "stable_charges": [0, -1], "further_charges_may_be_stable": true, "transition_levels": [{"charges": "0/-1", "above_valence_band_eV": null, "below_conduction_band_eV": null}]}, "structure": {"cell": {"a": 14.908, "b": 6.253, "c": 5.924}, "sites": [["Ba", "2a", 0, 0.1566, 0], ["Al", "4b", 0.1194, 0.6711, 0.4009], ["Al", "4b", 0.2479, 0.1848, 0.4179], ["S", "2a", 0, 0.856, 0.5152], ["S", "4b", 0.1168, 0.3283, 0.5058], ["S", "4b", 0.1193, 0.6939, 0.0232], ["S", "4b", 0.2511, 0.1672, 0.0286]], "relaxed_in": "r²SCAN", "starting_structure": "a measured one from the Crystallography Open Database"}, "ground_state": {"method": "r²SCAN", "program": "our DFT code", "energy_above_hull_meV_per_atom": 0, "magnetic_order": "none"}, "notes_on_the_results": {"notes": ["Charges from +3 to −1 were calculated, in a supercell of 96 atoms whose images lie 12.5 Å apart. There, at one mean-value k-point, away from Γ, VASP relaxed 20 defect structures with PBEsol, and then, with r²SCAN, the best at each charge that the defect held. A relaxation stops, often at its first step in the second functional, once it is predicted to gain under 4 meV more in the first or 8 meV in the second, and that gain is counted. One that runs out of steps may have up to 50 meV left. The size correction (after Kumagai and Oba) uses a static permittivity of 11.4 to 14.5 by axis. Of three sites it is on the one that is lowest at a charge of −1, by 1.18 and 1.27 eV in PBEsol. Its other charges were started only there, and on another site its levels may differ. Of the four sites that S has, only three were calculated.", "VASP then ran HSE06 on two of the defect's structures and on the perfect cell, with the atoms held. Those are the states that were stable in r²SCAN or might become so, and the hybrid hasn't tested any other charge. The valence-band top is the perfect cell's highest level, moved by r²SCAN's step from its k-point to the true top, and the gap of 4.2 eV is HSE06's by our DFT code.", "As the Fermi level rises through the gap, the defect's charge goes from 0 to −1. (0/−1) isn't settled: at a charge of 0, the study in r²SCAN, with self-interaction taken out, traps its hole, and the hybrid binds it less than that study does, and by under 0.6 eV if at all, on a structure from that study. It isn't known whether the defect can turn positive.", "Counting from the valence-band top, the study from r²SCAN's energies, in the same gap, has (0/−1) at 0.97 eV. That study's energy at a charge of 0 isn't plain r²SCAN's, whose self-interaction tends to spread a carrier. The trapped hole's energy is taken from its orbital, as calculated in the same structure without that carrier.", "At a charge of −1, it has 3 Al at 1.82 Å, where S had 3 Al at 2.30 Å, and lies 0.5 Å off the site.", "With self-interaction taken out, the study in r²SCAN traps a hole 0.97 eV from the valence-band top, at a charge of 0. Methods can differ by half an eV or more on such a carrier, even on one structure.", "These further numbers aren't settled. A state at a charge of 0 isn't counted, since a carrier is bound less than in r²SCAN with its self-interaction taken out. If it is counted, then by HSE06's own states, at 0 and −1, (0/−1) lies 0.59 eV above the valence-band top.", "No starting structure put a second hole into the first one's distortion, so a state with two may lie lower than any here, which would deepen its level or add one.", "HSE06 often makes so wide a gap too narrow, by a few tenths of an eV or, in the widest, by over 2 eV, so levels may lie further from one edge or both than is given, and one just inside the true gap may be missed."]}, "run_times": {"this_property": ["Our DFT code, r²SCAN single point (24 atoms, 18 k-points): 18 s on 4 vCPUs (AMD EPYC).", "Our DFT code, HSE06 single point with band energies (24 atoms, 12 k-points, bands at 3 k-points): 92 s on 16 vCPUs (AMD EPYC).", "Our DFT code, r²SCAN single point with band energies (24 atoms, 36 k-points, bands at 4 k-points): 26 s on 4 vCPUs (AMD EPYC).", "Our DFT code, r²SCAN DFPT Γ-point phonons, permittivity and Born charges with their ground state (24 atoms, 18 k-points, further k-points of its own for the field's response): 72 s on 16 vCPUs (AMD EPYC).", "Our DFT code, r²SCAN DFPT Γ-point phonons with their ground state (24 atoms, 72 k-points): 2.1 min on 16 vCPUs (AMD EPYC).", "pydefect, finite-size charge corrections, 31 runs: 2 to 7 s each on 4 vCPUs, summing to 1.8 min.", "Its runs, timed or not, include those on the perfect crystal, and the semilocal search for the defect's structures."]}}